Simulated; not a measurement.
{"material": "amorphous SiO₂/largely crystalline HfO₂ with an oxide layer of 75% Pb and 25% Cs", "family": "dipole layers between amorphous silica and largely crystalline hafnia", "design": {"dopant": "Cs", "codopant": "Pb", "share": 75}, "added_cations_1e14_per_cm2": {"Cs": 1.81, "Pb": 5.44}, "method": "Learned potentials made this structure. NEP89 quenched the two films, and PET-MAD relaxed them, and then, with every mass set to 25 u, melted the middle of the stack at 5000 K, held it at 3200 K for 4.5 ps, cooled it to 1400 K in 9 ps and then to 100 K, and relaxed it. r²SCAN at 500 eV (PAW, Γ point, dipole correction) then relaxed it for up to 12 steps, towards 0.12 eV/Å. Atoms tagged 0 stayed where the potentials put them, and those tagged 2 moved as one body. The undoped stacks' and crystalline oxides' values were calculated beforehand in the DFT code, with the same PAW files. A threshold shift is the vacuum step of a blank, which is the same stack with a layer of HfO₂, less this stack's.", "check_against_measurements": "This method missed its check: for six elements, differences between mean shifts were 0.32 V off, where 0.25 was allowed and predicting no change gives 0.44. That supports a large change's direction, and not its size. The other quantities are unchecked. No measured shift was compared for Cs. No measured shift was compared for Pb.", "limits": "There is no silicon channel, gate metal or fixed charge, and the layer was put at the interface by hand. The potentials have no explicit long-range electrostatics. PET-MAD's energies favour large dipoles more than r²SCAN's do, so it probably exaggerates differences between layers. The slab's free faces can set its gap. The melt's height is fixed by an assumed volume for each oxide, which the added thickness mostly repeats.", "note": "This is one small glass. Its step scatters from glass to glass by 0.6 to 1.2 V, depending on the layer, so only the mean of many is a prediction. A state's shares are as the DFT code divides it among the atoms, and another division would give other shares.", "zero_of_the_shifts": "The blank only adds HfO₂ to HfO₂, which should shift nothing, yet its vacuum step lies 0.26 ± 0.05 V from that of the stack with no layer, for an unknown cause. So the zero of these shifts is unsure by about that much, and those from the blank were mostly more negative than the measured ones.", "threshold_shift_of_all_cells_V": {"mean": -1.32, "standard_error": 0.08, "cells": 127, "mean_from_the_stack_with_no_layer": -1.052}, "r2SCAN": {"vacuum_step_hafnia_less_silica_eV": 0.367, "slab_gap_eV": 2.614, "highest_filled_state_shares": {"O": 0.81, "Si": 0.0, "Hf": 0.04, "Pb": 0.15, "Cs": 0.0}, "lowest_empty_state_shares": {"O": 0.37, "Si": 0.01, "Hf": 0.01, "Pb": 0.59, "Cs": 0.02}, "threshold_shift_V": -1.926, "largest_force_left_eV_per_angstrom": 0.555, "dopants": {"Cs": {"effective_coordination_number": 6.68, "oxygen_bond_angstrom": 3.204, "share_of_its_oxygens_on_Si": 0.46, "share_of_its_oxygens_on_Hf": 0.54}, "Pb": {"effective_coordination_number": 3.09, "oxygen_bond_angstrom": 2.263, "share_of_its_oxygens_on_Si": 0.22, "share_of_its_oxygens_on_Hf": 0.78}}, "Si_O_Si_bridges": 46, "oxygens_on_one_Si": 4, "O_O_bonds": 0}, "structure_from_the_learned_potentials": {"cell_angstrom": [10.5, 10.5, 30.0], "elements": "O O Si O O O O Si Si O O Si O O O Si O O Si Si Si O O Si O O O Si O O Si Si O O O O O Si Si O O O Si Si O O Si O O Si O O O O O O O O O Si O Si Si O O O O Si Si O O Si O Hf O Hf O Hf Hf O O Hf Hf O O O O Hf O O O O O O O Hf O Hf O Hf O Hf O O Hf O O Hf O O O Hf O Hf O O O O O Hf O O O Hf O O O O Hf Hf O Hf Hf Hf O O O Hf O O O O O Hf O O Pb Pb O Pb O O Pb Pb Cs O Pb Cs O", "tags": "011101000101001110010010000011001100010010101110111010100001101011110111112211121121222211222112111112122111222222221111121112121221121222211222111111111111111", "positions_angstrom": [[2.293, 9.936, 7.238], [7.76, 0.584, 10.129], [3.732, 6.91, 10.995], [2.765, 5.73, 10.481], [10.026, 10.475, 7.443], [9.464, 7.009, 12.239], [7.614, 9.796, 6.134], [3.198, 8.731, 6.644], [0.568, 2.601, 8.711], [4.0, 1.636, 12.746], [9.346, 1.275, 5.346], [4.114, 0.224, 11.915], [1.461, 1.271, 8.719], [9.196, 4.045, 5.478], [5.596, 3.633, 12.495], [6.472, 6.047, 9.784], [7.06, 7.745, 12.987], [6.15, 9.936, 8.29], [1.002, 10.329, 8.138], [6.945, 3.985, 11.691], [3.392, 6.002, 7.52], [3.493, 7.612, 7.797], [7.64, 5.189, 12.523], [0.441, 7.893, 5.844], [5.853, 1.203, 6.328], [0.282, 7.858, 7.485], [1.754, 5.787, 7.586], [6.083, 5.442, 6.786], [7.707, 6.847, 10.442], [5.138, 0.367, 10.645], [0.398, 6.431, 8.296], [9.341, 2.633, 6.267], [6.602, 4.484, 10.195], [3.687, 3.252, 10.687], [2.081, 8.043, 5.572], [0.166, 2.857, 7.169], [4.703, 9.292, 6.162], [2.928, 4.301, 9.739], [6.062, 10.117, 6.674], [10.09, 9.16, 5.262], [3.075, 4.106, 13.118], [6.029, 2.026, 8.789], [2.525, 5.638, 13.313], [9.2, 10.286, 6.038], [0.961, 9.438, 9.501], [1.455, 3.782, 9.36], [1.921, 9.218, 10.766], [9.614, 5.577, 7.7], [9.696, 0.95, 12.019], [4.068, 3.163, 12.264], [9.762, 2.357, 9.682], [6.267, 6.156, 8.228], [3.655, 6.702, 12.62], [4.55, 5.86, 6.319], [2.558, 0.044, 11.403], [10.116, 6.56, 5.332], [7.469, 5.895, 6.012], [5.995, 3.833, 6.789], [8.076, 2.392, 7.247], [6.255, 0.565, 9.491], [4.562, 9.588, 12.919], [9.087, 5.544, 6.123], [8.853, 1.589, 10.807], [3.85, 4.76, 8.49], [1.067, 8.301, 11.801], [1.136, 5.742, 12.446], [5.227, 6.703, 10.554], [0.387, 6.846, 11.522], [6.465, 2.39, 7.272], [7.97, 2.748, 11.638], [0.302, 6.548, 9.909], [7.888, 6.753, 12.071], [6.463, 4.624, 21.067], [8.063, 0.601, 20.62], [4.64, 0.52, 22.728], [8.132, 1.782, 24.307], [1.239, 9.86, 19.088], [1.048, 6.041, 20.61], [10.003, 3.248, 19.447], [6.378, 2.933, 24.736], [4.449, 1.992, 19.181], [4.813, 0.458, 20.578], [9.878, 4.367, 23.205], [8.096, 1.906, 19.03], [4.64, 5.769, 22.723], [9.885, 0.491, 24.681], [1.129, 0.525, 22.724], [4.634, 7.029, 24.304], [9.863, 9.795, 20.965], [6.35, 7.071, 20.281], [9.888, 8.182, 24.734], [8.136, 8.498, 22.921], [4.637, 8.496, 22.916], [8.07, 9.83, 19.06], [1.124, 7.388, 18.991], [4.633, 1.782, 24.307], [9.892, 4.62, 21.059], [4.613, 6.034, 20.515], [6.55, 3.251, 17.306], [6.399, 3.295, 19.458], [2.893, 3.744, 17.245], [1.13, 1.782, 24.306], [9.787, 9.743, 17.25], [1.129, 3.249, 22.914], [1.132, 7.032, 24.301], [1.47, 2.133, 19.493], [2.879, 4.613, 20.99], [8.57, 0.826, 17.222], [6.389, 0.491, 24.679], [4.632, 3.243, 22.912], [2.882, 5.74, 24.666], [9.885, 9.619, 23.208], [8.128, 5.775, 22.724], [2.881, 4.362, 23.202], [8.13, 3.248, 22.916], [1.124, 5.773, 22.721], [4.788, 4.551, 19.168], [2.853, 7.238, 21.027], [6.394, 9.84, 21.124], [9.85, 8.624, 19.077], [3.928, 7.011, 18.714], [2.882, 8.18, 24.732], [8.203, 4.489, 19.1], [2.975, 3.495, 19.164], [6.371, 1.835, 20.851], [6.383, 5.74, 24.68], [9.847, 7.172, 20.813], [6.382, 8.181, 24.738], [2.821, 8.526, 19.504], [6.388, 9.615, 23.21], [8.14, 0.524, 22.726], [0.993, 0.57, 20.65], [8.157, 6.078, 20.466], [6.381, 4.366, 23.207], [9.795, 2.796, 17.442], [9.88, 2.933, 24.734], [2.882, 0.49, 24.675], [8.134, 7.029, 24.308], [2.881, 2.931, 24.732], [8.551, 7.136, 18.652], [6.746, 0.285, 16.729], [1.135, 8.499, 22.91], [9.879, 5.741, 24.676], [2.886, 9.615, 23.207], [2.42, 6.112, 14.792], [1.044, 4.66, 19.083], [2.2, 5.867, 17.049], [6.381, 8.347, 18.293], [9.835, 1.804, 20.843], [8.357, 4.432, 16.817], [3.224, 8.307, 10.428], [4.495, 9.666, 19.067], [5.18, 1.76, 16.551], [5.199, 7.988, 14.135], [9.608, 9.13, 14.262], [2.895, 10.128, 21.074], [9.76, 2.478, 13.655], [1.614, 1.062, 16.565], [9.047, 1.301, 15.258]]}, "structure_after_r2SCAN": {"cell_angstrom": [10.5, 10.5, 30.0], "elements": "O O Si O O O O Si Si O O Si O O O Si O O Si Si Si O O Si O O O Si O O Si Si O O O O O Si Si O O O Si Si O O Si O O Si O O O O O O O O O Si O Si Si O O O O Si Si O O Si O Hf O Hf O Hf Hf O O Hf Hf O O O O Hf O O O O O O O Hf O Hf O Hf O Hf O O Hf O O Hf O O O Hf O Hf O O O O O Hf O O O Hf O O O O Hf Hf O Hf Hf Hf O O O Hf O O O O O Hf O O Pb Pb O Pb O O Pb Pb Cs O Pb Cs O", "tags": "011101000101001110010010000011001100010010101110111010100001101011110111112211121121222211222112111112122111222222221111121112121221121222211222111111111111111", "positions_angstrom": [[2.293, 9.936, 7.238], [7.793, 0.578, 10.088], [3.756, 6.88, 11.05], [2.756, 5.759, 10.467], [10.026, 10.475, 7.443], [9.504, 7.141, 12.214], [7.614, 9.796, 6.134], [3.198, 8.731, 6.644], [0.568, 2.601, 8.711], [4.071, 1.687, 12.728], [9.346, 1.275, 5.346], [4.176, 0.257, 11.928], [1.461, 1.271, 8.719], [9.196, 4.045, 5.478], [5.674, 3.702, 12.436], [6.514, 6.028, 9.786], [7.079, 7.768, 12.939], [6.15, 9.936, 8.29], [1.002, 10.329, 8.138], [7.066, 3.987, 11.664], [3.392, 6.002, 7.52], [3.493, 7.612, 7.797], [7.767, 5.221, 12.449], [0.441, 7.893, 5.844], [5.853, 1.203, 6.328], [0.282, 7.858, 7.485], [1.754, 5.787, 7.586], [6.083, 5.442, 6.786], [7.705, 6.92, 10.408], [5.19, 0.373, 10.655], [0.398, 6.431, 8.296], [9.341, 2.633, 6.267], [6.768, 4.471, 10.146], [3.72, 3.286, 10.678], [2.081, 8.043, 5.572], [0.166, 2.857, 7.169], [4.703, 9.292, 6.162], [2.929, 4.32, 9.745], [6.062, 10.117, 6.674], [10.09, 9.16, 5.262], [3.113, 4.117, 13.097], [6.029, 2.026, 8.789], [2.471, 5.619, 13.349], [9.2, 10.286, 6.038], [1.056, 9.418, 9.484], [1.468, 3.777, 9.357], [2.023, 9.216, 10.753], [9.614, 5.577, 7.7], [9.838, 0.894, 11.859], [4.151, 3.214, 12.242], [9.744, 2.395, 9.636], [6.267, 6.156, 8.228], [3.608, 6.696, 12.678], [4.55, 5.86, 6.319], [2.627, 0.058, 11.396], [10.116, 6.56, 5.332], [7.469, 5.895, 6.012], [5.995, 3.833, 6.789], [8.076, 2.392, 7.247], [6.283, 0.569, 9.489], [4.606, 9.645, 12.963], [9.087, 5.544, 6.123], [8.887, 1.576, 10.776], [3.85, 4.76, 8.49], [1.183, 8.285, 11.781], [1.123, 5.728, 12.411], [5.242, 6.538, 10.634], [0.414, 6.877, 11.512], [6.465, 2.39, 7.272], [8.039, 2.717, 11.643], [0.295, 6.555, 9.9], [7.945, 6.807, 12.033], [8.097, 5.451, 20.744], [9.669, 1.42, 20.334], [6.251, 1.351, 22.415], [9.743, 2.613, 23.994], [2.835, 10.687, 18.775], [2.662, 6.862, 20.297], [11.592, 4.038, 19.114], [7.989, 3.764, 24.423], [6.036, 2.797, 18.853], [6.422, 1.28, 20.28], [11.489, 5.198, 22.892], [9.705, 2.716, 18.756], [6.25, 6.601, 22.41], [11.496, 1.322, 24.368], [2.74, 1.356, 22.411], [6.245, 7.86, 23.991], [11.48, 10.622, 20.666], [7.979, 7.9, 20.01], [11.498, 9.014, 24.421], [9.746, 9.329, 22.608], [6.248, 9.328, 22.603], [9.693, 10.644, 18.776], [2.757, 8.191, 18.649], [6.244, 2.613, 23.994], [11.527, 5.426, 20.71], [6.23, 6.864, 20.203], [8.118, 3.928, 17.009], [8.017, 4.123, 19.147], [4.47, 4.551, 16.912], [2.74, 2.613, 23.993], [11.35, 10.488, 16.937], [2.74, 4.08, 22.601], [2.742, 7.864, 23.988], [3.066, 2.994, 19.215], [4.447, 5.439, 20.634], [10.104, 1.544, 16.997], [8.0, 1.322, 24.366], [6.243, 4.075, 22.599], [4.492, 6.571, 24.353], [11.496, 10.45, 22.895], [9.739, 6.606, 22.411], [4.491, 5.194, 22.889], [9.74, 4.079, 22.603], [2.734, 6.604, 22.408], [6.399, 5.363, 18.861], [4.441, 8.071, 20.729], [7.994, 10.666, 20.801], [11.466, 9.434, 18.781], [5.605, 7.866, 18.475], [4.493, 9.011, 24.419], [9.804, 5.292, 18.751], [4.594, 4.307, 18.829], [7.96, 2.663, 20.533], [7.994, 6.571, 24.367], [11.476, 7.99, 20.516], [7.993, 9.012, 24.425], [4.43, 9.349, 19.201], [7.999, 10.446, 22.897], [9.751, 1.355, 22.412], [2.604, 1.398, 20.34], [9.778, 6.889, 20.139], [7.992, 5.198, 22.894], [11.343, 3.509, 17.1], [11.491, 3.765, 24.421], [4.493, 1.322, 24.362], [9.745, 7.861, 23.995], [4.492, 3.762, 24.419], [10.183, 7.939, 18.351], [8.277, 0.969, 16.551], [2.745, 9.33, 22.597], [11.49, 6.572, 24.363], [4.496, 10.446, 22.894], [2.197, 5.921, 14.848], [2.621, 5.524, 18.655], [3.523, 6.55, 16.775], [7.931, 9.135, 18.022], [11.442, 2.624, 20.529], [9.936, 5.124, 16.431], [3.349, 8.308, 10.458], [6.099, 10.516, 18.738], [6.664, 2.408, 16.454], [5.304, 8.021, 14.124], [9.969, 9.378, 14.403], [4.502, 10.943, 20.757], [10.654, 2.668, 13.109], [3.057, 1.902, 16.025], [10.415, 1.867, 14.961]]}, "run_times": ["melt and quench of 2 cells with the learned potential PET-MAD, 64 runs (159 atoms): 3,173 to 6,071 s each on 4 vCPUs (AMD EPYC).", "r²SCAN relaxation, 127 runs (159 atoms): 117 to 1,198 s each on 16 vCPUs (AMD EPYC, Intel Xeon).", "HSE06 single point, 4 runs (159 atoms): 474 to 796 s each on 16 vCPUs (AMD EPYC, Intel Xeon)."]}